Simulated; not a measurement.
{"formula": "Zr4Cu3Zn", "space_group": "P4/mmm", "property": "magnetic ground state among collinear orders", "method": {"name": "r²SCAN", "program": "dft", "known_error": "On metals with no moment on V to Ni or in an f shell in our tests, it told rightly whether a magnet has a net moment or is an antiferromagnet in 4 of 7, gave moments to 7 of 18 that have no magnetic order, and made weak magnets' moments several times too large. Its competing phases and elements may have used any of our builds. Put on one zero, their energies agreed within 0.13 meV per atom in nine of ten, but about one magnetic run in fifty ended in another state."}, "notes": ["The moments are spins alone, and a site's is that within a sphere whose radius is about 0.4 of its atom's shortest bond.", "A label such as Cu3 counts that element's sites, in the structure's order.", "r²SCAN can give a metal moments that are too large, or that the real one lacks, and can choose the wrong order."], "caution": "Some of these results are doubtful; see the notes after them.", "values": {"magnetic_order": "ferromagnetic", "kind_of_order_is_decided_in_this_method": true, "net_moment_μB_per_formula_unit": 2.77, "magnetisation_T": 0.23, "site_moments_μB": {"Zr": 0.36, "Cu3": 0.09, "Cu1": 0.1, "Cu2": 0.08}, "spin_polarisation_at_fermi_level_percent": -40, "list_of_orders": [{"order": "parallel spins", "energy_meV_per_magnetic_atom": 0}, {"order": "spins opposed in none of the Zr–Zr pairs at 3.24 Å, none at 3.28 Å, all at 3.34 Å and none at 4.64 Å", "energy_meV_per_magnetic_atom": 13.1}, {"order": "spins opposed in none of the Zr–Zr pairs at 3.24 Å, half at 3.28 Å, none at 3.34 Å and 3/4 at 4.64 Å (0.3 μB on Zr)", "energy_meV_per_magnetic_atom": 19.6}, {"order": "spins opposed in none of the Zr–Zr pairs at 3.24 Å, half at 3.28 Å, none at 3.34 Å and 3/5 at 4.64 Å (0.3 μB on only 3/4 of the Zr)", "energy_meV_per_magnetic_atom": 19.6}, {"order": "spins opposed in all of the Zr–Zr pairs at 3.24 Å, none at 3.28 Å, all at 3.34 Å and none at 4.64 Å (0.2 μB on Zr)", "energy_meV_per_magnetic_atom": 23}]}, "structure": {"cell": {"a": 4.639, "c": 6.57}, "sites": [["Zr", "4i", 0, 0.5, 0.246], ["Cu", "1a", 0, 0, 0], ["Cu", "1b", 0, 0, 0.5], ["Cu", "1c", 0.5, 0.5, 0], ["Zn", "1d", 0.5, 0.5, 0.5]], "relaxed_in": "r²SCAN", "starting_structure": "a calculated one from the Alexandria database"}, "ground_state": {"method": "r²SCAN", "program": "dft", "energy_above_hull_meV_per_atom": 53}, "notes_on_the_results": {"notes": ["By their coarse meshes of k-points, the list's energies can be several meV off.", "The polarisation is averaged over about 0.1 eV, and is negative since it favours the minority spin.", "The crystal's relaxation began in space group Pmma with 16 atoms in the primitive cell, and ended within 0.03 Å of the higher symmetry of space group P4/mmm.", "This is the lowest state found from 34 collinear starts. The list's distances and energies, per Zr, are from rougher runs with fewer k-points, on the structure relaxed from parallel spins. An order that turns over less often, as with two layers up and two down, or unevenly, as with one spin in four, lies closer to parallel spins, at +10.9 meV per Zr with the full k-points, but isn't counted as the best other state. The list leaves out further states, from +21 up."]}}